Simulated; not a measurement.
{"formula": "C8H8B2F4", "space_group": "P2_1/c", "property": "relaxed structure and formation energy", "method": {"name": "r²SCAN+rVV10", "program": "dft", "known_error": "On molecular and organic crystals with hydrogen in our tests, none with a Hubbard U, it put 14 formation energies 0.1 eV per atom below their measured enthalpies, and made volumes 5% too small, on average. Its competing phases and elements may have used any of our builds. Put on one zero, their energies agreed within 0.13 meV per atom in nine of ten, but about one magnetic run in fifty ended in another state."}, "notes": ["A learned potential took the relaxation's first steps, and DFT finished it. No distortion of lower symmetry was looked for, except any that an order of spins or orbitals brings, so the crystal may be unstable against one.", "The hull is built from a list of measured and predicted phases of these elements, in the same method. Most of those were relaxed by a learned potential and then loosely by DFT, which in a few left the potential's cell as it was.", "The formation energy leaves out zero-point energy, which matters with so much hydrogen.", "The cohesive energy is relative to free atoms, and not to free molecules.", "An organic compound can lie far above the hull and still keep, since its bonds change only over high barriers.", "The groups are judged by their atoms' distances, and leave out bonds to metals.", "A label such as C1 counts that element's sites, in the structure's order.", "The formation energy is relative to graphite, H₂ molecules, α-rhombohedral B and F₂ molecules.", "Our list of phases has no other structure of this formula, so none was compared.", "In a crystal of molecules, the gap in r²SCAN+rVV10 was typically 35 to 45% narrower than by G₀W₀ in our tests."], "structure": {"cell": {"a": 6.247, "b": 4.76, "c": 14.021, "beta": 101.85}, "sites": [["C", "4e", 0.008, 0.2142, 0.4316], ["C", "4e", 0.1874, 0.5616, 0.0737], ["C", "4e", 0.1898, 0.1491, 0.5051], ["C", "4e", 0.3896, 0.6209, 0.149], ["H", "4e", 0.3401, 0.2327, 0.0087], ["H", "4e", 0.3605, 0.5965, 0.2226], ["H", "4e", 0.4441, 0.6628, 0.6435], ["H", "4e", 0.4777, 0.5189, 0.8595], ["B", "4e", 0.0346, 0.0428, 0.8616], ["F", "4e", 0.1191, 0.0409, 0.2131], ["F", "4e", 0.2225, 0.597, 0.3737]], "relaxed_in": "r²SCAN+rVV10", "before_relaxation": {"source": "a measured one from the Crystallography Open Database", "space_group": "P2_1/c", "cell": {"a": 6.542, "b": 4.768, "c": 14.539, "beta": 103.22}, "sites": [["C", "4e", 0.0084, 0.2067, 0.4316], ["C", "4e", 0.1812, 0.5629, 0.0723], ["C", "4e", 0.1848, 0.1406, 0.5038], ["C", "4e", 0.3784, 0.6204, 0.1464], ["H", "4e", 0.3361, 0.244, 0.0051], ["H", "4e", 0.3561, 0.586, 0.2151], ["H", "4e", 0.4318, 0.663, 0.6448], ["H", "4e", 0.4887, 0.512, 0.8597], ["B", "4e", 0.0369, 0.0598, 0.8614], ["F", "4e", 0.1122, 0.0296, 0.2099], ["F", "4e", 0.2206, 0.5675, 0.3707]]}}, "values": {"formation_energy_eV_per_atom": -0.782, "energy_above_hull_meV_per_atom": 71, "cohesive_energy_eV_per_atom": 5.17, "band_gap_eV": 3.18, "gap_is_direct": true, "least_direct_gap_eV": 3.18, "density_g_per_cm3": 1.64, "volume_Å3_per_atom": 9.27, "magnetic_order": "none", "covalent_groups_of_non_metals_per_formula_unit": {"C8H8B2F4": 1}, "dimensions_of_bonding": 0, "is_polar": false, "nearest_neighbours_Å": {"C–H": 1.09, "B–F": 1.33, "C–C": 1.39}, "neighbours": {"C1": "2 C at 1.40 and 1.41 Å and 1 B at 1.55 Å", "C2": "3 C (1 at 1.39, 1 at 1.41 and 1 at 1.50 Å)", "C3": "1 H at 1.09 Å and 2 C at 1.39 and 1.40 Å (C–C–C 123°)", "C4": "3 H at 1.09 Å and 1 C at 1.50 Å", "H1, H2, H3 and H4": "1 C at 1.09 Å", "B": "2 F at 1.33 Å (115° apart) and 1 C at 1.55 Å", "F1 and F2": "1 B at 1.33 Å"}, "lowest_mixture_of_other_formulas": [{"formula": "CH4", "space_group": "I-43m", "share_of_atoms": 0.455, "formation_energy_eV_per_atom": -0.258, "structure_is_from": "the Materials Project"}, {"formula": "C", "share_of_atoms": 0.265}, {"formula": "BF3", "space_group": "P2_1/c", "share_of_atoms": 0.242, "formation_energy_eV_per_atom": -3.015, "structure_is_from": "the Materials Project"}, {"formula": "B4C", "space_group": "Cm", "share_of_atoms": 0.038, "formation_energy_eV_per_atom": -0.13, "structure_is_from": "the Materials Project"}], "energy_above_that_mixture_meV_per_atom": 71}, "measured": ["Measured at 150 K: a = 6.542 Å, b = 4.768 Å, c = 14.539 Å and β = 103.22° (Chemical science, 2023; COD 1570335). The relaxed volume is 7.6% smaller. In the measured cell, the relaxed fractional coordinates put every atom within 0.15 Å of its measured place.", "Measured: volume 10.03 Å³/atom (150 K, diffraction)."], "notes_on_the_results": {"notes": ["Its volume ends 8% smaller than in the measured structure from which it began. The calculation leaves out thermal and zero-point expansion.", "The strongest bonds, judged by their lengths, form separate C₈H₈B₂F₄ groups, and the shortest contact between those is H–H at 2.37 Å. Between atoms other than H it is B–F at 3.00 Å.", "No moments survive from a start with parallel spins.", "The band gap is direct, at the zone-boundary point k = (0.5, 0, 0). Here k is in the reciprocal axes of the conventional cell."]}, "run_times": {"relaxation_and_ground_state": ["The learned potential PET-MAD, first guess at the structure, which DFT may not use (44 atoms): 13 s on 4 vCPUs (Intel Xeon).", "r²SCAN+rVV10 single point (44 atoms, 24 k-points, spin-polarised): 13 s on 16 vCPUs (Intel Xeon).", "r²SCAN+rVV10 relaxation, 3 runs (44 atoms): from 12 s (24 k-points, 2 steps) to 27 s (24 k-points, 14 steps) on 16 vCPUs (Intel Xeon), summing to 54 s.", "r²SCAN+rVV10 single point with band energies, 2 runs (44 atoms, 24 k-points): 7 s (bands at 68 k-points) and 12 s (bands at 34 k-points) on 16 vCPUs.", "Together these used 24 vCPU-minutes."]}}